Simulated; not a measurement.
{"series": "Ions by the loss of O from Pt(O)X, in the gas", "what_changes": "the ligand X", "about": "These values are gathered from the members' own records, and the series may have further members that aren't given here. A pair of members is compared in the methods that have both. The methods disagree on it if two put it in opposite orders, each by more than any stated margin, and it's otherwise too close to tell if one is within that margin. Signs are counted likewise. A percentage is null where the mean size is within the margin. Agreement between methods doesn't show that they're right.", "quantities": [{"quantity": "the threshold at 0 K of dissociative attachment, with the electron on what is lost, in eV", "methods_and_checks": ["A threshold is the least energy that an electron has to bring for the parts at rest, with no barrier or resonance calculated, and a negative one means that the step gives out energy. Single points in PySCF, in a triple-zeta basis with diffuse functions (quadruple zeta for CCSD(T)), on ωB97X-D3(BJ) structures, with a shared spin–orbit shift and, unless the value is vertical, zero-point energy. A member may never have been made. Each ion has the lowest form that any start reached. Other isomers weren't searched for, and may lie lower. Thresholds of attachment aren't checked against measurements."], "members": [{"member": "e⁻ + PtOF → PtF + O⁻ (X = F)", "note": "The methods disagree on the spin of PtOF: the doublet is lower in r²SCAN-D4, by up to 0.22 eV. The relaxed PtOF is taken as the quartet in every method.", "ωB97M-V": 2.63, "PBE0-D3(BJ)": 3.02, "r²SCAN-D4": 3.43, "B2GP-PLYP-D3(BJ)": 2.96, "CCSD(T)": 2.96}, {"member": "e⁻ + PtOCl → PtCl + O⁻ (X = Cl)", "note": "The methods disagree on the spin of PtOCl: the quartet is lower in ωB97M-V, by up to 0.03 eV. The relaxed PtOCl is taken as the doublet in every method. ωB97M-V is 0.56 eV from CCSD(T) for this value, so the main value is unsure. Its own record has more doubts.", "ωB97M-V": 2.13, "PBE0-D3(BJ)": 2.58, "r²SCAN-D4": 3.26, "B2GP-PLYP-D3(BJ)": 2.5, "CCSD(T)": 2.69}, {"member": "e⁻ + PtOBr → PtBr + O⁻ (X = Br)", "note": "The methods disagree on the spin of PtOBr: the quartet is lower in ωB97M-V, by up to 0.02 eV. The relaxed PtOBr is taken as the doublet in every method. ωB97M-V is 0.54 eV from CCSD(T) for this value, so the main value is unsure. Its own record has more doubts.", "ωB97M-V": 2.05, "PBE0-D3(BJ)": 2.51, "r²SCAN-D4": 3.19, "B2GP-PLYP-D3(BJ)": 2.45, "CCSD(T)": 2.59}, {"member": "e⁻ + PtO(OH) → Pt(OH) + O⁻ (X = OH, hydroxo)", "note": "ωB97M-V is 0.40 eV from CCSD(T) for this value, so the main value is unsure. In the reference determinant of CCSD(T), PtO(OH) is a mixture of spins (⟨S²⟩ is 0.99, against 0.75 for a pure doublet), which makes CCSD(T) and B2GP-PLYP-D3(BJ) less sure.", "ωB97M-V": 2.64, "PBE0-D3(BJ)": 2.94, "r²SCAN-D4": 3.35, "B2GP-PLYP-D3(BJ)": 2.89, "CCSD(T)": 3.04}], "agreement": {"margin": 0.05, "all methods": {"on_each_member's_sign": {"agree": 4, "disagree": 0}, "on_each_pair's_order": {"agree": 4, "disagree": 1, "too_close_to_tell": 1}}, "PBE0-D3(BJ) against ωB97M-V": {"on_each_member's_sign": {"agree": 4, "disagree": 0}, "on_each_pair's_order": {"agree": 5, "disagree": 0, "too_close_to_tell": 1}, "mean_difference": 0.4, "mean_absolute_difference_as_percent_of_the_mean_size": 16.9, "mean_absolute_difference_in_changes_between_members_as_percent_of_their_mean_size": 23.8}, "r²SCAN-D4 against ωB97M-V": {"on_each_member's_sign": {"agree": 4, "disagree": 0}, "on_each_pair's_order": {"agree": 5, "disagree": 0, "too_close_to_tell": 1}, "mean_difference": 0.945, "mean_absolute_difference_as_percent_of_the_mean_size": 40.0, "mean_absolute_difference_in_changes_between_members_as_percent_of_their_mean_size": 71.4}, "B2GP-PLYP-D3(BJ) against ωB97M-V": {"on_each_member's_sign": {"agree": 4, "disagree": 0}, "on_each_pair's_order": {"agree": 4, "disagree": 0, "too_close_to_tell": 2}, "mean_difference": 0.338, "mean_absolute_difference_as_percent_of_the_mean_size": 14.3, "mean_absolute_difference_in_changes_between_members_as_percent_of_their_mean_size": 21.6}, "CCSD(T) against ωB97M-V": {"on_each_member's_sign": {"agree": 4, "disagree": 0}, "on_each_pair's_order": {"agree": 5, "disagree": 0, "too_close_to_tell": 1}, "mean_difference": 0.458, "mean_absolute_difference_as_percent_of_the_mean_size": 19.4, "mean_absolute_difference_in_changes_between_members_as_percent_of_their_mean_size": 36.6}}}, {"quantity": "the threshold at 0 K of dissociative ionisation, in eV", "methods_and_checks": ["A threshold is the least energy that an electron has to bring for the parts at rest, with no barrier or resonance calculated, and a negative one means that the step gives out energy. Single points in PySCF, in a triple-zeta basis with diffuse functions (quadruple zeta for CCSD(T)), on ωB97X-D3(BJ) structures, with a shared spin–orbit shift and, unless the value is vertical, zero-point energy. A member may never have been made. Each ion has the lowest form that any start reached. Other isomers weren't searched for, and may lie lower. The check that follows covers only the members that are marked as within it. On 16 measured thresholds of dissociative ionisation (of halomethanes, three hydrides and three carbonyls), ωB97M-V is off by a mean of 0.25 eV (2.1%), which passes the limit of 3% that was set beforehand, as do its trends."], "members": [{"member": "e⁻ + PtOF → PtF⁺ + O + 2 e⁻ (X = F)", "note": "The methods disagree on the spin of PtOF: the doublet is lower in r²SCAN-D4, by up to 0.22 eV. The relaxed PtOF is taken as the quartet in every method. The singlet of PtF⁺ lies too close to its triplet to be sure of its spin.", "ωB97M-V": 13.96, "PBE0-D3(BJ)": 14.24, "r²SCAN-D4": 14.71, "B2GP-PLYP-D3(BJ)": 14.28, "CCSD(T)": 14.25}, {"member": "e⁻ + PtOCl → PtCl⁺ + O + 2 e⁻ (X = Cl)", "note": "The methods disagree on the spin of PtOCl: the quartet is lower in ωB97M-V, by up to 0.03 eV. The relaxed PtOCl is taken as the doublet in every method. ωB97M-V is 0.46 eV from CCSD(T) for this value, so the main value is unsure. Its own record has more doubts.", "ωB97M-V": 13.17, "PBE0-D3(BJ)": 13.42, "r²SCAN-D4": 14.1, "B2GP-PLYP-D3(BJ)": 13.42, "CCSD(T)": 13.63}, {"member": "e⁻ + PtOBr → PtBr⁺ + O + 2 e⁻ (X = Br)", "note": "The methods disagree on the spin of PtOBr: the quartet is lower in ωB97M-V, by up to 0.02 eV. The relaxed PtOBr is taken as the doublet in every method. ωB97M-V is 0.44 eV from CCSD(T) for this value, so the main value is unsure. Its own record has more doubts.", "ωB97M-V": 12.86, "PBE0-D3(BJ)": 13.12, "r²SCAN-D4": 13.79, "B2GP-PLYP-D3(BJ)": 13.14, "CCSD(T)": 13.3}, {"member": "e⁻ + PtO(OH) → Pt(OH)⁺ + O + 2 e⁻ (X = OH, hydroxo)", "note": "ωB97M-V is 0.58 eV from CCSD(T) for this value, so the main value is unsure. CCSD(T) is unsure, since its triples move it by 0.70 eV for this value. Its own record has more doubts.", "ωB97M-V": 13.18, "PBE0-D3(BJ)": 13.45, "r²SCAN-D4": 14.15, "B2GP-PLYP-D3(BJ)": 13.53, "CCSD(T)": 13.76}], "agreement": {"margin": 0.05, "all methods": {"on_each_member's_sign": {"agree": 4, "disagree": 0}, "on_each_pair's_order": {"agree": 5, "disagree": 0, "too_close_to_tell": 1}}, "PBE0-D3(BJ) against ωB97M-V": {"on_each_member's_sign": {"agree": 4, "disagree": 0}, "on_each_pair's_order": {"agree": 5, "disagree": 0, "too_close_to_tell": 1}, "mean_difference": 0.265, "mean_absolute_difference_as_percent_of_the_mean_size": 2.0, "mean_absolute_difference_in_changes_between_members_as_percent_of_their_mean_size": 3.0}, "r²SCAN-D4 against ωB97M-V": {"on_each_member's_sign": {"agree": 4, "disagree": 0}, "on_each_pair's_order": {"agree": 5, "disagree": 0, "too_close_to_tell": 1}, "mean_difference": 0.895, "mean_absolute_difference_as_percent_of_the_mean_size": 6.7, "mean_absolute_difference_in_changes_between_members_as_percent_of_their_mean_size": 19.9}, "B2GP-PLYP-D3(BJ) against ωB97M-V": {"on_each_member's_sign": {"agree": 4, "disagree": 0}, "on_each_pair's_order": {"agree": 5, "disagree": 0, "too_close_to_tell": 1}, "mean_difference": 0.3, "mean_absolute_difference_as_percent_of_the_mean_size": 2.3, "mean_absolute_difference_in_changes_between_members_as_percent_of_their_mean_size": 10.3}, "CCSD(T) against ωB97M-V": {"on_each_member's_sign": {"agree": 4, "disagree": 0}, "on_each_pair's_order": {"agree": 5, "disagree": 0, "too_close_to_tell": 1}, "mean_difference": 0.443, "mean_absolute_difference_as_percent_of_the_mean_size": 3.3, "mean_absolute_difference_in_changes_between_members_as_percent_of_their_mean_size": 26.9}}}, {"quantity": "the threshold at 0 K of dissociative attachment, with the electron on what remains, in eV", "methods_and_checks": ["A threshold is the least energy that an electron has to bring for the parts at rest, with no barrier or resonance calculated, and a negative one means that the step gives out energy. Single points in PySCF, in a triple-zeta basis with diffuse functions (quadruple zeta for CCSD(T)), on ωB97X-D3(BJ) structures, with a shared spin–orbit shift and, unless the value is vertical, zero-point energy. A member may never have been made. Each ion has the lowest form that any start reached. Other isomers weren't searched for, and may lie lower. Thresholds of attachment aren't checked against measurements."], "members": [{"member": "e⁻ + PtOF → PtF⁻ + O (X = F)", "note": "The methods disagree on the spin of PtOF: the doublet is lower in r²SCAN-D4, by up to 0.22 eV. The relaxed PtOF is taken as the quartet in every method.", "ωB97M-V": 2.04, "PBE0-D3(BJ)": 2.16, "r²SCAN-D4": 2.4, "B2GP-PLYP-D3(BJ)": 1.95, "CCSD(T)": 1.85}, {"member": "e⁻ + PtOCl → PtCl⁻ + O (X = Cl)", "note": "The methods disagree on the spin of PtOCl: the quartet is lower in ωB97M-V, by up to 0.03 eV. The relaxed PtOCl is taken as the doublet in every method. In ωB97M-V, PtOCl is a mixture of spins (⟨S²⟩ is 0.93, against 0.75 for a pure doublet), and no energy is corrected for that.", "ωB97M-V": 1.57, "PBE0-D3(BJ)": 1.79, "r²SCAN-D4": 2.37, "B2GP-PLYP-D3(BJ)": 1.5, "CCSD(T)": 1.66}, {"member": "e⁻ + PtOBr → PtBr⁻ + O (X = Br)", "note": "The methods disagree on the spin of PtOBr: the quartet is lower in ωB97M-V, by up to 0.02 eV. The relaxed PtOBr is taken as the doublet in every method. The spin–orbit shift, which is only rough for a transition metal's ions, is 0.31 eV for this value. Its own record has more doubts.", "ωB97M-V": 1.49, "PBE0-D3(BJ)": 1.72, "r²SCAN-D4": 2.32, "B2GP-PLYP-D3(BJ)": 1.45, "CCSD(T)": 1.57}, {"member": "e⁻ + PtO(OH) → Pt(OH)⁻ + O (X = OH, hydroxo)", "note": "In the reference determinant of CCSD(T), PtO(OH) is a mixture of spins (⟨S²⟩ is 0.99, against 0.75 for a pure doublet), which makes CCSD(T) and B2GP-PLYP-D3(BJ) less sure.", "ωB97M-V": 2.41, "PBE0-D3(BJ)": 2.56, "r²SCAN-D4": 3.09, "B2GP-PLYP-D3(BJ)": 2.35, "CCSD(T)": 2.48}], "agreement": {"margin": 0.05, "all methods": {"on_each_member's_sign": {"agree": 4, "disagree": 0}, "on_each_pair's_order": {"agree": 4, "disagree": 0, "too_close_to_tell": 2}}, "PBE0-D3(BJ) against ωB97M-V": {"on_each_member's_sign": {"agree": 4, "disagree": 0}, "on_each_pair's_order": {"agree": 6, "disagree": 0}, "mean_difference": 0.18, "mean_absolute_difference_as_percent_of_the_mean_size": 9.6, "mean_absolute_difference_in_changes_between_members_as_percent_of_their_mean_size": 12.4}, "r²SCAN-D4 against ωB97M-V": {"on_each_member's_sign": {"agree": 4, "disagree": 0}, "on_each_pair's_order": {"agree": 4, "disagree": 0, "too_close_to_tell": 2}, "mean_difference": 0.667, "mean_absolute_difference_as_percent_of_the_mean_size": 35.6, "mean_absolute_difference_in_changes_between_members_as_percent_of_their_mean_size": 47.4}, "B2GP-PLYP-D3(BJ) against ωB97M-V": {"on_each_member's_sign": {"agree": 4, "disagree": 0}, "on_each_pair's_order": {"agree": 5, "disagree": 0, "too_close_to_tell": 1}, "mean_difference": -0.065, "mean_absolute_difference_as_percent_of_the_mean_size": 3.5, "mean_absolute_difference_in_changes_between_members_as_percent_of_their_mean_size": 5.0}, "CCSD(T) against ωB97M-V": {"on_each_member's_sign": {"agree": 4, "disagree": 0}, "on_each_pair's_order": {"agree": 6, "disagree": 0}, "mean_difference": 0.0125, "mean_absolute_difference_as_percent_of_the_mean_size": 5.7, "mean_absolute_difference_in_changes_between_members_as_percent_of_their_mean_size": 26.3}}}]}